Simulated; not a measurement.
{"material": "amorphous La₀.₉Sr₀.₁O₁.₄₅ on Si", "family": "amorphous insulators on silicon, germanium and other cubic channels", "design": {"channel": "Si", "host": "La", "guest": "Sr", "share": 0.1, "nitrogen": 0}, "what": "one cell of amorphous La₀.₉Sr₀.₁O₁.₄₅", "formula": "La34Sr4O55", "method": "Quenched from the melt with the learned potential PET-MAD, which also gave the vibrations, and relaxed with its cell in r²SCAN (our DFT code). The gap with vibrations is from one snapshot, so its difference from the gap at rest is noisy. A gap is at Γ. It passes over one filled level for every 20 anions, and up to as many empty ones that are spread over fewer than ten atoms. The optical permittivity is from r²SCAN in VASP.", "check_against_measurements": {"summary": "This method failed its check, against internal photoemission from one group on 12 channels and photoemission from seven groups on silicon. Between channels, a change in the insulator's conduction edge over the channel's valence edge was 0.68 eV off (root mean square), where 0.5 was allowed and predicting no change gives 0.70. A change of insulator was 0.69 eV off for electrons, against 0.64, and 0.87 for holes, against 0.92. Without silica, both were about twice as far off as predicting no change. Against internal photoemission, the conduction edges of insulators other than silica lay 0.5 eV too low on silicon, on average, and 0.5 eV too high on germanium. Barriers for holes were 0.7 eV too high on average, and Al₂O₃'s and HfO₂'s on silicon 0.9 to 2.3 eV too high. Nine of the alloy channels weren't compared, SiGe among them. The channel's gap, which the barrier for electrons subtracts, is unchecked, as are the density, the permittivity and the bonds.", "properties": {}}, "caveats": ["By our own rule, a cell is partly crystallised if its cations' strongest Bragg peak is over half a perfect crystal's. Glassy ones have 0.15 to 0.4 of it, and some lie between.", "The hybrid's gaps of these glasses can miss those of real films by about 2 eV either way. Silica's is 9.9 eV against a measured 8.9 (Afanas'ev and Stesmans, 2000)."], "quench_ps": 13.8, "partly_crystallised": false, "density_g_cm3": 5.655, "optical_permittivity_zz": 3.969, "gap_ev": {"r2scan": 3.295, "hse06": 4.28, "dielectric_dependent_pbe0": 5.031, "dielectric_dependent_pbe0_with_vibrations": 4.86}, "cations": {"La": {"anions_around": 5.882, "median_bond_angstrom": 2.442}, "Sr": {"anions_around": 5.5, "median_bond_angstrom": 2.517}}, "largest_force_left_ev_angstrom": 0.053, "structure_from_learned_potential": {"lattice_angstrom": [[12.048, 0.0, 0.0], [0.0, 12.048, 0.0], [0.0, 0.0, 12.048]], "sites_fractional": [["O", 0.6295, 0.6183, 0.5328], ["La", 0.5134, 0.1839, 0.1394], ["La", 0.8074, 0.5415, 0.522], ["O", 0.7071, 0.1239, 0.496], ["O", 0.3157, 0.1636, 0.0876], ["Sr", 0.3225, 0.3729, 0.3158], ["O", 0.2209, 0.2264, 0.4465], ["O", 0.9362, 0.4091, 0.4171], ["La", 0.0873, 0.3438, 0.5181], ["La", 0.7797, 0.7363, 0.8261], ["La", 0.7482, 0.0051, 0.8902], ["La", 0.4249, 0.1488, 0.4977], ["Sr", 0.9216, 0.4912, 0.8534], ["O", 0.1214, 0.2261, 0.6754], ["O", 0.5049, 0.9721, 0.4726], ["La", 0.6131, 0.816, 0.5501], ["La", 0.8257, 0.761, 0.3196], ["La", 0.9516, 0.9662, 0.1189], ["O", 0.264, 0.9838, 0.4233], ["O", 0.4495, 0.2785, 0.641], ["O", 0.5263, 0.9956, 0.1932], ["O", 0.9012, 0.861, 0.9158], ["O", 0.2858, 0.8726, 0.8158], ["La", 0.3322, 0.6302, 0.1145], ["O", 0.7824, 0.8947, 0.4513], ["La", 0.2113, 0.3399, 0.0381], ["La", 0.4073, 0.8852, 0.3193], ["La", 0.3306, 0.8776, 0.6046], ["O", 0.5483, 0.6315, 0.1422], ["O", 0.0847, 0.3759, 0.8743], ["Sr", 0.4894, 0.4437, 0.9551], ["O", 0.6344, 0.8278, 0.9239], ["La", 0.6908, 0.2864, 0.7381], ["La", 0.273, 0.6189, 0.4704], ["O", 0.7468, 0.8811, 0.7022], ["La", 0.6001, 0.8289, 0.1145], ["O", 0.2812, 0.7135, 0.2838], ["O", 0.6417, 0.1345, 0.9812], ["La", 0.4839, 0.4689, 0.6265], ["O", 0.3563, 0.4365, 0.1246], ["O", 0.8368, 0.6217, 0.9846], ["O", 0.8624, 0.6087, 0.6967], ["O", 0.0236, 0.9454, 0.6526], ["La", 0.5498, 0.6164, 0.3501], ["La", 0.7262, 0.5272, 0.1218], ["O", 0.2576, 0.9497, 0.2045], ["O", 0.3048, 0.0684, 0.635], ["O", 0.6284, 0.3662, 0.0835], ["O", 0.7174, 0.181, 0.2449], ["O", 0.2942, 0.5337, 0.6516], ["La", 0.0933, 0.9063, 0.833], ["O", 0.4866, 0.8072, 0.6874], ["La", 0.0199, 0.6998, 0.0234], ["La", 0.9896, 0.2037, 0.8341], ["O", 0.8166, 0.1224, 0.7537], ["O", 0.1423, 0.5539, 0.0704], ["O", 0.7362, 0.3651, 0.5721], ["O", 0.6082, 0.802, 0.3201], ["O", 0.8291, 0.322, 0.8688], ["O", 0.9608, 0.1785, 0.4995], ["O", 0.7414, 0.5783, 0.3099], ["La", 0.2866, 0.2078, 0.7676], ["La", 0.2104, 0.1283, 0.2684], ["O", 0.9864, 0.7703, 0.2038], ["O", 0.7778, 0.9111, 0.1804], ["La", 0.2875, 0.975, 0.0239], ["La", 0.1315, 0.8398, 0.3223], ["La", 0.7868, 0.25, 0.068], ["O", 0.1137, 0.8781, 0.0251], ["La", 0.0269, 0.4704, 0.2542], ["O", 0.1758, 0.7807, 0.5185], ["O", 0.0758, 0.6805, 0.8291], ["O", 0.8774, 0.4085, 0.1491], ["La", 0.1249, 0.0701, 0.5391], ["O", 0.0467, 0.0134, 0.2845], ["O", 0.4293, 0.4905, 0.4345], ["La", 0.803, 0.2639, 0.4128], ["O", 0.4211, 0.1946, 0.3104], ["O", 0.1576, 0.093, 0.8823], ["O", 0.4253, 0.7478, 0.4666], ["Sr", 0.008, 0.7376, 0.619], ["O", 0.3676, 0.6069, 0.9172], ["La", 0.2169, 0.5347, 0.8244], ["O", 0.4083, 0.8198, 0.0543], ["O", 0.1336, 0.3132, 0.2142], ["La", 0.8398, 0.0174, 0.5924], ["O", 0.1647, 0.4762, 0.3964], ["O", 0.5928, 0.4428, 0.7819], ["La", 0.6709, 0.0127, 0.3342], ["O", 0.3241, 0.3641, 0.8751], ["O", 0.9353, 0.6761, 0.4485], ["La", 0.4464, 0.7737, 0.8648], ["O", 0.9004, 0.1041, 0.9894]]}, "structure_after_r2scan": {"lattice_angstrom": [[11.797, -0.295, 0.071], [-0.295, 12.297, 0.173], [0.071, 0.173, 12.06]], "sites_fractional": [["O", 0.6388, 0.6168, 0.5319], ["La", 0.5236, 0.1798, 0.1378], ["La", 0.8201, 0.5488, 0.5201], ["O", 0.6817, 0.1281, 0.4926], ["O", 0.327, 0.1508, 0.0967], ["Sr", 0.3353, 0.3626, 0.3113], ["O", 0.2195, 0.2305, 0.4394], ["O", 0.9368, 0.418, 0.412], ["La", 0.0918, 0.3491, 0.5081], ["La", 0.7666, 0.7339, 0.8193], ["La", 0.7523, 0.0035, 0.8918], ["La", 0.4665, 0.1422, 0.5033], ["Sr", 0.9185, 0.5007, 0.8699], ["O", 0.1123, 0.2314, 0.6657], ["O", 0.4963, 0.9566, 0.4803], ["La", 0.6053, 0.8078, 0.5511], ["La", 0.8251, 0.7722, 0.322], ["La", 0.9666, 0.9836, 0.1428], ["O", 0.254, 0.962, 0.4326], ["O", 0.4827, 0.2741, 0.6456], ["O", 0.5209, 0.9868, 0.1869], ["O", 0.9095, 0.8524, 0.8788], ["O", 0.2793, 0.8922, 0.828], ["La", 0.3134, 0.6211, 0.123], ["O", 0.7718, 0.9064, 0.4476], ["La", 0.2159, 0.2952, 0.0225], ["La", 0.4005, 0.871, 0.3216], ["La", 0.322, 0.884, 0.6095], ["O", 0.5523, 0.6244, 0.1439], ["O", 0.0829, 0.3803, 0.8825], ["Sr", 0.4887, 0.4534, 0.9629], ["O", 0.6263, 0.8309, 0.9225], ["La", 0.6814, 0.2893, 0.7386], ["La", 0.2766, 0.6061, 0.4755], ["O", 0.7332, 0.8824, 0.6979], ["La", 0.5999, 0.8211, 0.1142], ["O", 0.2696, 0.7121, 0.2958], ["O", 0.6464, 0.1319, 0.9782], ["La", 0.4994, 0.4687, 0.6218], ["O", 0.3356, 0.4317, 0.1185], ["O", 0.8255, 0.6352, 0.9879], ["O", 0.8596, 0.6099, 0.7], ["O", 0.0244, 0.9553, 0.6504], ["La", 0.5554, 0.6132, 0.3483], ["La", 0.7289, 0.5238, 0.1266], ["O", 0.2461, 0.9415, 0.2095], ["O", 0.3088, 0.0765, 0.6299], ["O", 0.6279, 0.3586, 0.0851], ["O", 0.7289, 0.1814, 0.2408], ["O", 0.2819, 0.4813, 0.6414], ["La", 0.0947, 0.9637, 0.836], ["O", 0.4667, 0.7849, 0.6874], ["La", 0.0154, 0.7244, 0.0135], ["La", 0.9855, 0.2208, 0.822], ["O", 0.8071, 0.125, 0.7491], ["O", 0.1189, 0.5853, 0.0988], ["O", 0.7269, 0.3758, 0.5676], ["O", 0.6083, 0.8002, 0.3144], ["O", 0.8291, 0.3244, 0.8644], ["O", 0.947, 0.1847, 0.4961], ["O", 0.7526, 0.5859, 0.3096], ["La", 0.2944, 0.232, 0.7382], ["La", 0.2241, 0.117, 0.2754], ["O", 0.9828, 0.7973, 0.2017], ["O", 0.7803, 0.9224, 0.1757], ["La", 0.3004, 0.9668, 0.0357], ["La", 0.117, 0.8253, 0.3516], ["La", 0.7938, 0.2501, 0.0573], ["O", 0.1056, 0.9074, 0.0178], ["La", 0.0436, 0.4488, 0.2286], ["O", 0.1863, 0.7555, 0.5487], ["O", 0.0759, 0.6482, 0.8388], ["O", 0.8806, 0.4113, 0.1244], ["La", 0.1204, 0.0773, 0.5275], ["O", 0.0467, 0.0096, 0.3189], ["O", 0.4365, 0.4814, 0.4318], ["La", 0.7976, 0.271, 0.4143], ["O", 0.4365, 0.1853, 0.3175], ["O", 0.1714, 0.1391, 0.8854], ["O", 0.4327, 0.7286, 0.4605], ["Sr", 0.0128, 0.7473, 0.6517], ["O", 0.3615, 0.6067, 0.9228], ["La", 0.2171, 0.5211, 0.8202], ["O", 0.4005, 0.8073, 0.0658], ["O", 0.1277, 0.2793, 0.199], ["La", 0.8292, 0.0221, 0.5896], ["O", 0.1793, 0.4692, 0.3734], ["O", 0.5949, 0.4478, 0.7849], ["La", 0.6703, 0.0123, 0.3236], ["O", 0.3341, 0.3589, 0.875], ["O", 0.9473, 0.7137, 0.4556], ["La", 0.4318, 0.7767, 0.8689], ["O", 0.9114, 0.1008, 0.9793]]}, "run_times": ["r²SCAN and HSE06 on the channel's crystal in our DFT code (8 atoms): 26 s on 16 vCPUs (Intel Xeon).", "melt, quench and vibrations of the glass with PET-MAD, 6 runs (93 atoms): 1,514 to 1,642 s each on 4 vCPUs (AMD EPYC).", "r²SCAN relaxation of the glass in our DFT code, 6 runs (93 atoms): 165 to 1,077 s each on 16 vCPUs (AMD EPYC, Intel Xeon).", "levels of the glass in our DFT code, once with HSE06 and twice with dielectric-dependent PBE0, 6 runs (93 atoms): 235 to 712 s each on 16 vCPUs (AMD EPYC, Intel Xeon).", "melt and quench of the insulator on the channel with PET-MAD, 10 runs (202 atoms): 482 to 1,127 s each on 16 vCPUs (AMD EPYC, Intel Xeon).", "r²SCAN relaxation of the stack in our DFT code, 10 runs (202 atoms): 127 to 354 s each on 16 vCPUs (AMD EPYC, Intel Xeon)."]}